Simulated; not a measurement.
{"formula": "PuRhIrGe2", "space_group": "I-4m2", "property": "relaxed structure and formation energy", "method": {"name": "r²SCAN", "program": "dft", "known_error": "On compounds of Pa to Cm in our tests, with or without rVV10, it missed over 50 measured formation enthalpies by 0.07 to 0.08 eV per atom and 147 volumes by 2.2% on average."}, "notes": ["A learned potential took the relaxation's first steps, and DFT finished it. No distortion of lower symmetry was looked for, except any that an order of spins or orbitals brings, so the crystal may be unstable against one.", "The values with spin–orbit coupling rest on a further run, with no atom moved and the spins started along c. All the others leave it out. With Pa to Cm we haven't tested the coupling's effect on the formation energy against measurement, and it can differ much between functionals and between programs.", "The hull is built from a list of measured and predicted phases of these elements, in the same method. Most of those were relaxed by a learned potential and then loosely by DFT, which in a few left the potential's cell as it was.", "In our tests the cohesive energies of 22 transition metals missed by 0.4 eV per atom on average, and a compound carries its elements' errors in proportion.", "In our tests the cohesive energies of Th to Cm missed by up to 1 eV per atom.", "The density takes Pu's mass number as 244.", "The states at the Fermi level are averaged over about 0.1 eV.", "Our list of phases has no other structure of this formula, so none was compared.", "A partly filled 5f shell has several states in r²SCAN, and a calculation can end in one that is up to 0.1 eV per atom above the lowest, with another gap and another ranking of the magnetic orders. In our tests, r²SCAN's volumes for metals with moments on plutonium ran from 6% too small to 10% too large.", "The moments on plutonium are the spins alone, without the orbital moment, which opposes the spin and is usually as large or larger. The real moments on plutonium, and their order, may be quite different, and in many such metals they vanish. With five 5f electrons plutonium's real moment is about 1 μB at most, and with six it is zero, so a larger spin here doesn't mean a larger real moment.", "Plutonium has no stable isotope, so this crystal is radioactive.", "DFT can miss strong correlation in the 5f bands of plutonium, so the real states at the Fermi level may be quite different.", "r²SCAN can give a metal moments that are too large, or that the real one lacks, and can choose the wrong order."], "caution": "Some of these results are doubtful; see the notes after them.", "structure": {"cell": {"a": 4.135, "c": 10.485}, "sites": [["Pu", "2a", 0, 0, 0], ["Rh", "2c", 0, 0.5, 0.25], ["Ir", "2d", 0, 0.5, 0.75], ["Ge", "4e", 0, 0, 0.376]], "relaxed_in": "r²SCAN", "before_relaxation": {"source": "a calculated one from the Alexandria database", "space_group": "I-4m2", "cell": {"a": 4.144, "c": 10.541}, "sites": [["Pu", "2a", 0, 0, 0], ["Rh", "2c", 0, 0.5, 0.25], ["Ir", "2d", 0, 0.5, 0.75], ["Ge", "4e", 0, 0, 0.378]]}}, "values": {"formation_energy_eV_per_atom": -0.794, "energy_above_hull_meV_per_atom": 0, "cohesive_energy_eV_per_atom": 5.51, "band_gap_eV": 0.0, "states_at_fermi_level_per_eV_per_atom": 0.52, "unenhanced_sommerfeld_coefficient_mJ_per_K2_per_mol_of_atoms": 1.22, "density_g_per_cm3": 12.68, "volume_Å3_per_atom": 17.93, "magnetic_order": "ferromagnetic", "kind_of_order_is_decided_in_this_method": false, "net_moment_μB_per_formula_unit": 5.57, "formation_energy_with_spin_orbit_eV_per_atom": -0.769, "band_gap_with_spin_orbit_eV": 0.0, "states_at_fermi_level_with_spin_orbit_per_eV_per_atom": 0.86, "dimensions_of_bonding": 3, "is_polar": false, "nearest_neighbours_Å": {"Ir–Ge": 2.45, "Rh–Ge": 2.45, "Pu–Ge": 3.2}, "neighbours": {"Pu": "8 Ge at 3.20 Å, 4 Rh at 3.34 Å and 4 Ir at 3.34 Å", "Rh": "4 Ge at 2.45 Å, 4 Ir at 2.92 Å and 4 Pu at 3.34 Å", "Ir": "4 Ge at 2.45 Å, 4 Rh at 2.92 Å and 4 Pu at 3.34 Å", "Ge": "2 Rh at 2.45 Å, 2 Ir at 2.45 Å, 1 Ge at 2.60 Å and 4 Pu at 3.20 Å"}, "lowest_mixture_of_other_formulas": [{"formula": "PuIr2Ge2", "space_group": "P4/nmm", "share_of_atoms": 0.5, "formation_energy_eV_per_atom": -0.719, "structure_is_by_analogy": true}, {"formula": "PuRh2Ge2", "space_group": "I4/mmm", "share_of_atoms": 0.5, "formation_energy_eV_per_atom": -0.834, "structure_is_by_analogy": true}], "energy_above_that_mixture_meV_per_atom": -17}, "notes_on_the_results": {"notes": ["The formation energy is relative to distorted δ-Pu (not its usual form, antiferromagnetic in r²SCAN, unlike the real metal), fcc Rh, fcc Ir and diamond Ge.", "The magnetic order is undecided, since an order that lay near or below parallel spins in rougher runs has no final run on this structure.", "Spin–orbit coupling's change in the states at the Fermi level is so large that it may come from a sharp peak in the density of states, and is then unreliable."]}, "run_times": {"relaxation_and_ground_state": ["The learned potential PET-OMat, first guess at the structure, which DFT may not use (5 atoms): 10 s on 4 vCPUs (AMD EPYC).", "r²SCAN single point, 7 runs (spin-polarised): from 12 s (5 atoms, 128 k-points) to 40 s (5 atoms, 972 k-points) on 4 vCPUs (AMD EPYC), summing to 2.5 min.", "r²SCAN single point, 5 runs (spin-polarised): from 46 s (5 atoms, 960 k-points) to 1.7 min (10 atoms, 288 k-points, light settings) on 16 vCPUs (AMD EPYC), summing to 6.2 min.", "r²SCAN relaxation, 3 runs (spin-polarised): from 27 s (5 atoms, 512 k-points, 5 steps) to 2.8 min (10 atoms, 480 k-points, 4 steps) on 16 vCPUs (AMD EPYC), summing to 5.1 min.", "r²SCAN single point with band energies (5 atoms, 960 k-points, bands at 614 k-points, spin-polarised): 75 s on 16 vCPUs (AMD EPYC).", "r²SCAN single point with density of states (5 atoms, 243 k-points, 1,944-point k-mesh for the density of states, spin-polarised): 23 s on 16 vCPUs (AMD EPYC).", "r²SCAN+SOC single point with density of states (5 atoms, 243 k-points, 1,944-point k-mesh for the density of states): 3.4 min on 16 vCPUs (AMD EPYC).", "Together these used 4.5 vCPU-hours."]}}